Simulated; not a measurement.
{"formula": "Li2CePuS4", "space_group": "P2/m", "property": "band gap", "method": {"name": "HSE06, without phonons or spin–orbit coupling", "program": "dft", "known_error": "We have no test on such magnets, and in our tests on four magnetic dioxides of actinides HSE06 missed the measured gap by 0.3 eV on average."}, "notes": ["The least direct gap is taken within one spin.", "HSE06 with spin–orbit coupling isn't set up here for magnets.", "Spin–orbit coupling, which is left out, splits a partly filled f shell, and may change this gap markedly.", "Coordinates of k are in the reciprocal axes of the conventional cell.", "The remaining notes are on the crystal's structure and ground state.", "r²SCAN leaves the 4f electron of trivalent Ce at the Fermi level, which can make an insulator a metal. A partly filled 4f shell has several states in r²SCAN, and a calculation can end in one that is up to 0.1 eV per atom above the lowest.", "A partly filled 5f shell has several states in r²SCAN, and a calculation can end in one that is up to 0.1 eV per atom above the lowest, with another gap and another ranking of the magnetic orders.", "r²SCAN puts the filled 5f levels of plutonium too high and the empty ones too low, so the real gap may be much wider than r²SCAN's.", "The ground state's two gaps alone don't show whether spin–orbit coupling has inverted the bands.", "r²SCAN can choose the wrong magnetic order, or give one to a crystal that really has none."], "caution": "The crystal's structure or ground state is in some doubt; see the notes after the results.", "values": {"band_gap_eV": 1.99, "gap_type": "indirect, but nearly direct", "valence_top_at": "Γ", "conduction_bottom_at": "zone-boundary point k = (0.5, 0.5, −0.5)", "least_direct_gap_eV": 2.02, "least_direct_gap_at": "Γ", "band_gap_with_spin_orbit_eV": null}, "structure": {"cell": {"a": 6.593, "b": 4.067, "c": 7.03, "beta": 110.61}, "sites": [["Li", "1a", 0, 0, 0], ["Li", "1f", 0, 0.5, 0.5], ["Ce", "1e", 0.5, 0.5, 0], ["Pu", "1g", 0.5, 0, 0.5], ["S", "2m", 0.2443, 0, 0.7455], ["S", "2n", 0.2477, 0.5, 0.2539]], "relaxed_in": "r²SCAN", "starting_structure": "a calculated one from the Alexandria database"}, "ground_state": {"method": "r²SCAN", "program": "dft", "energy_above_hull_meV_per_atom": 35, "band_gap_eV": 0.14, "band_gap_with_spin_orbit_eV": 0.24, "magnetic_order": "ferromagnetic", "kind_of_order_is_decided_in_this_method": false}, "notes_on_the_results": {"notes": ["Both edges belong to the majority spin.", "The remaining notes are on the crystal's structure and ground state.", "The ground state's moments on plutonium are the spins alone, without the orbital moments that spin–orbit coupling brings. The real moments on plutonium, and their order, may be quite different, or they may vanish.", "The magnetic order is undecided, since the lowest states are too close to rank with confidence.", "The magnetic order is in doubt, since the runs that ranked the orders may have filled the orbitals differently."]}, "run_times": {"this_property": ["HSE06 single point with band energies, 2 runs (8 atoms, 50 k-points, bands at 10 k-points, spin-polarised): 6.4 to 22 min each on 16 vCPUs (Intel Xeon).", "PBEsol+U single point, 2 runs (8 atoms, 18 k-points, spin-polarised): 12 to 87 s each on 4 vCPUs (Intel Xeon).", "PBEsol+U search for the lowest filling of the orbitals (8 atoms, 18 k-points, spin-polarised, light settings): 69 s on 4 vCPUs (Intel Xeon).", "Together these used 7.7 vCPU-hours."]}}